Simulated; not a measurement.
{"formula": "Ac3FeGa2O9", "space_group": "P-3m1", "property": "magnetic ground state among collinear orders", "method": {"name": "r²SCAN+U (U = 2.5 eV on Fe)", "program": "dft", "known_error": "On oxides and halides with a U in our tests, it told rightly whether a magnet has a net moment or is an antiferromagnet in 158 of 184, missed measured ordered moments by 0.3 μB on average, and gave an order to 10 of 11 that really have none."}, "notes": ["The moments are spins alone, and a site's is that within a sphere whose radius is about 0.4 of its atom's shortest bond.", "A label such as O2 counts that element's sites, in the structure's order.", "The values with spin–orbit coupling rest on a further run, with no atom moved and the spins started along c. All the others leave it out.", "In our tests on oxides, the gap in r²SCAN with a U missed measured ones by 0.5 eV on average, and was about as often too wide as too narrow."], "caution": "Some of these results are doubtful; see the notes after them.", "values": {"magnetic_order": "antiferromagnetic", "kind_of_order_is_decided_in_this_method": true, "net_moment_μB_per_formula_unit": 0.0, "site_moments_μB": {"Fe": [3.97, -3.97], "O2": [0.09, -0.09]}, "with_spin_orbit": {"sizes_of_spin_moments_μB": {"Fe": 3.97}}, "without_it_on_the_same_k_points": {"sizes_of_spin_moments_μB": {"Fe": 3.97}}, "list_of_orders": [{"order": "the ground state's order (spins opposed in 2/3 of the Fe–Fe pairs at 5.60 Å and all at 6.86 Å)", "energy_meV_per_magnetic_atom": -19.1}, {"order": "spins opposed in 2/3 of the Fe–Fe pairs at 5.60 Å and none at 6.86 Å", "energy_meV_per_magnetic_atom": -18.9}, {"order": "spins opposed in none of the Fe–Fe pairs at 5.60 Å and all at 6.86 Å", "energy_meV_per_magnetic_atom": -2.0}, {"order": "parallel spins", "energy_meV_per_magnetic_atom": 0}]}, "structure": {"cell": {"a": 5.598, "c": 6.855}, "sites": [["Fe", "1a", 0, 0, 0], ["Ga", "2d", "1/3", "2/3", 0.3344], ["Ac", "1b", 0, 0, 0.5], ["Ac", "2d", "1/3", "2/3", 0.8326], ["O", "3f", 0.5, 0, 0.5], ["O", "6i", 0.1681, 0.8319, 0.1687]], "relaxed_in": "r²SCAN+U (U = 2.5 eV on Fe)", "starting_structure": "a calculated one from the Alexandria database"}, "ground_state": {"method": "r²SCAN+U", "program": "dft", "energy_above_hull_meV_per_atom": 10}, "notes_on_the_results": {"notes": ["By their coarse meshes of k-points, the list's energies can be several meV off.", "Spins are opposed in 2/3 of the Fe–Fe pairs at 5.60 Å and in all at 6.86 Å. The spins form alternating (011) layers, 4.0 Å apart.", "This is the lowest state found from five collinear starts. The list's distances and energies, per Fe, are from rougher runs with fewer k-points, on the structure relaxed from parallel spins. With the full k-points, and relaxed only where that promised a gain, this state lies 19.0 meV per Fe below parallel spins. Relaxing this order promised next to no gain, so its structure is the one to which the parallel start relaxed. The list leaves out the state without moments, which lies at +2585.", "By our own fit to the orders' energies, the Fe–Fe pairs at 5.60 Å favour opposed spins, yet this order has 1/3 of them parallel. So a non-collinear order, which this search leaves out, is likely to be lower."]}}